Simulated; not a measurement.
{"property": "capture of carriers at a defect's level", "host": "wurtzite GaN", "formula": "GaN", "space_group": "P6_3mc", "defect": "Sn on a site of Ga next to a vacancy of N", "symbol": "Sn_Ga–v_N", "level": "(+2/+1)", "series": ["Capture at the levels of Sn_Ga–v_N in wurtzite GaN", "Capture at the (+2/+1) level of Sn_Ga in wurtzite GaN, alone and with a neighbouring defect", "Capture at the (+2/+1) level of v_N in wurtzite GaN, alone and with a neighbouring defect"], "method": "Every value is calculated by DFT, and not measured, in our plane-wave PAW DFT code. Each is under its method's name: the screened hybrid HSE06; DD-r²SCAN, which is r²SCAN with a share of 1/ε∞ = 0.184 of unscreened exact exchange; the middle-range hybrid HISS; or plain r²SCAN, whose gap is too narrow. The cell has 156 sites, on r²SCAN's lattice, with one mean-value k-point and smooth cutoffs centred on 480 eV (HSE06 and HISS) and 510 eV (DD-r²SCAN and r²SCAN). Each charge's start came from a search of many sites, shapes and spins in r²SCAN and HSE06, on an earlier build. HSE06 relaxed those starts. To find two states that a downhill path joins, one charge's structure is then given the other charge and relaxed. Each method relaxed both states at those spins, and followed each along the line through the minima, with closed shells kept unpolarised. Lower electronic states were searched for at both minima's structures, and not at the other points. The points take a looser SCF tolerance than the default, which moved a test's energy by under 0.2 meV. Where the carrier leaves its orbital on the defect, the difference of the two curves is extended as a straight line. Levels have Kumagai and Oba's correction (Phys. Rev. B 89, 195205), and count from that method's own band edges. The ions beyond the cell are added, as a second vibration that a point charge displaces, to the relaxation energies, Huang–Rhys factors, light, barriers and cross-sections. Cross-sections follow Alkauskas, Yan and Van de Walle (Phys. Rev. B 90, 075202), on each method's anharmonic curves. All take HSE06's electron–phonon coupling with the bands within 26 meV of the edge, uncorrected for the cell's charge, and a point charge's Sommerfeld factor at HSE06's harmonic mean mass. That analysis is by our own code. There is no spin–orbit coupling, dispersion term, vibrational entropy or narrowing of the gap by vibrations.", "lab_check": {"result": "This kind missed most of the marks that were set before it was compared with measurements. Only its levels passed. The figures are HSE06's, mostly for Si, Ge and GaN, and no gate oxide or silicon nitride was checked.", "levels": "Passed in HSE06 and DD-r²SCAN, and missed in the other two. 55 of 57 were found, and missed by 0.13 eV on average (10% of the gap), and by up to 0.67. DD-r²SCAN's missed by 0.13, HISS's by 0.18 and r²SCAN's by 0.28. Differences within a host missed by 0.14 eV, which is 90% of their mean size, though those over 0.2 eV had the right sign in 93% of pairs. The only three in oxides (Ga₂O₃ and ZnO) were all about 0.4 eV too shallow (34 to 71% of their depth). HSE06's gaps of GaN and AlN are 8% too narrow, and the other hybrids' 5 to 16% too wide. Oxides' gaps may be further off.", "relaxation_energies": "Missed. 20 were too large by 0.17 eV on average (53% of the measured mean), as an offset and not a factor, and the other hybrids' were larger still. In GaN about 0.07 eV of that comes from how the measured ones are defined. Changes within a host were good to 28%, and those over 0.1 eV had the right sign in 96% of pairs. Ten phonon energies were 37% too low, largely as they leave out the ions beyond the cell.", "light": "Missed. All 16 energies were too low, by 0.45 eV on average (17%; DD-r²SCAN's missed by 12% and HISS's by 11%) and by up to 1.3 in ZnO, though changes over 0.2 eV within a host all had the right sign. Ten widths in GaN were within 11% on average, but their order was unreliable.", "cross_sections": "Missed badly. 30 of 44 got a value. The 16 that release under three times their relaxation energy were off by a median factor of 10, and by up to 10⁵. The other 14 were off by a median factor of about 6,000, and by up to 10¹⁰ or more, nearly all too low, as were all 7 at attractive centres.", "barriers": "Missed. The cross-sections' own had a value for only 11, which missed by 0.02 eV on average, or as much as their size. Of the 16 classical barriers on the curves, 8 were under 0.1 eV, and the rest were 0.12 to 2.3 eV. So a high barrier or a small cross-section here doesn't show that the real capture is slow."}, "known_error": "A random sample, of 69 levels of 25 defects, was repeated in HSE06 in a cell about twice as large, at one k-point. In gaps over 2 eV the levels moved by 0.3% of the gap on average, the relaxation energies by 1.5% of their mean and the barriers by 5% of theirs. In narrower gaps those were 1.3%, 7% and 27%, the last mostly in a few cases. Cross-sections typically moved under twofold, but at worst by over 10⁵ (in Ge). By the later, fuller set of those repeats, about one in nine distances between the minima, and one in seven Huang–Rhys factors, moved by 10% or more. Searching 26 crossings in all coordinates changed their barriers by about 20% of their mean, and lowered 5 by over 0.1 eV. In a small cell, VASP's HSE06 repeated 172 sums of the two relaxation energies to 0.3% of their mean in the wider gaps, and to 0.5% in the narrower. In one more it ended in another electronic state, and was 55% higher. A barrier that rests on an extended curve is rough. Searching 61 defects again, with three times the random moves, found a lower state at 7 of their 183 stable charges (4%).", "definitions": "Q is the mass-weighted distance along the straight line from the higher charge's minimum (x = 0) to the lower's (x = 1). A charge's relaxation energy is its energy at the other's structure above its own minimum. Its phonon energy is from the cell's curvature along Q about that minimum, and its Huang–Rhys factor counts the phonons in its relaxation. A barrier on the curves is the least classical energy at which the two states meet, with the carrier at its band's edge. Tunnelling or a crossing off the line can make a real activation energy far lower, and a repulsive centre's field adds to it. Marcus's is (released − λ)²/4λ, for the mean relaxation energy λ, where the two are within twofold. A capture is inverted if it releases more than the final charge's relaxation energy. Light's energies are vertical ones, between the level and that band's edge. They're given where they lie in the gap and both charges keep the carrier on the defect, and don't show that it glows. A width is at half height, for a Gaussian. It takes one vibration along the line for all those in the cell, and so is narrower than they would give wherever soft and stiff ones both take part. A cross-section is for direct capture by many phonons alone, into one final structure, and is the coefficient over √(3kT/m), with the density-of-states mass. It leaves out capture through excited or hydrogen-like states, other vibrations, Auger capture and light, so a real one can be far larger. The carrier is taken to be in its band, though many oxides trap holes by themselves. A host's atom between the sites, with an empty site beside it, has sometimes just swung aside by about 1 Å, with its bonds whole. A small v is a vacancy.", "band_gap_eV": {"HSE06": 3.21, "DD-r²SCAN": 3.69, "HISS": 4.06, "r²SCAN": 2.36}, "level_above_valence_band_eV": {"HSE06": 2.51, "DD-r²SCAN": 2.72, "HISS": 3.0, "r²SCAN": 1.85}, "distance_between_the_minima_u½Å": {"HSE06": 3.12, "DD-r²SCAN": 3.08, "HISS": 2.56, "r²SCAN": 2.96}, "longest_move_of_an_atom_Å": {"HSE06": 0.2, "DD-r²SCAN": 0.19, "HISS": 0.15, "r²SCAN": 0.19}, "part_of_each_relaxation_energy_from_ions_beyond_the_cell_eV": 0.14, "states": [{"charge": 2, "net_spin_μB": 0, "structure_in_HSE06": "One Sn lies on a 4-fold site of Ga, with 3 N at 2.09 to 2.10 Å. A 4-fold site of N is empty, 1.66 Å from the Sn.", "relaxation_energy_eV": {"HSE06": 0.76, "DD-r²SCAN": 0.77, "HISS": 0.75, "r²SCAN": 0.69}, "phonon_energy_meV": {"HSE06": 23, "DD-r²SCAN": 23, "HISS": 27, "r²SCAN": 23}, "Huang_Rhys_factor": {"HSE06": 29.0, "DD-r²SCAN": 29.0, "HISS": 24.0, "r²SCAN": 26.0}}, {"charge": 1, "net_spin_μB": 1, "structure_in_HSE06": "One Sn lies 0.33 Å from a 4-fold site of Ga, with 3 N at 2.10 to 2.13 Å. A 4-fold site of N is empty, 1.64 Å from the Sn.", "relaxation_is_a_rough_one_from_an_extended_curve_in": "HSE06 and r²SCAN", "relaxation_energy_eV": {"HSE06": 0.66, "DD-r²SCAN": 0.66, "HISS": 0.75, "r²SCAN": 0.59}, "phonon_energy_meV": {"HSE06": 23, "DD-r²SCAN": 24, "HISS": 29, "r²SCAN": 23}, "Huang_Rhys_factor": {"HSE06": 24.0, "DD-r²SCAN": 23.0, "HISS": 22.0, "r²SCAN": 21.0}}], "electron_capture": {"reaction": "Sn_Ga–v_N(+2) + e⁻ → Sn_Ga–v_N(+1)", "centre": "attractive", "energy_released_eV": {"HSE06": 0.7, "DD-r²SCAN": 0.98, "HISS": 1.06, "r²SCAN": 0.52}, "barrier_rests_on_an_extended_curve_in": "HSE06, DD-r²SCAN, HISS and r²SCAN", "barrier_on_the_curves_eV": {"HSE06": 0.0, "DD-r²SCAN": 0.06, "HISS": 0.04, "r²SCAN": 0.0}, "Marcus's_barrier_eV": {"HSE06": 0.0, "DD-r²SCAN": 0.02, "HISS": 0.03, "r²SCAN": 0.01}, "emitted_light_eV": {"DD-r²SCAN": 0.31, "HISS": 0.31}, "absorbed_light_that_frees_the_carrier_eV": {"HSE06": 1.46, "DD-r²SCAN": 1.75, "HISS": 1.81, "r²SCAN": 1.21}, "direct_multiphonon_cross_section_at_300_K_cm²": {"HSE06": 3.9e-14, "DD-r²SCAN": 1.1e-14, "HISS": 1.1e-14, "r²SCAN": 3.3e-14}, "its_range_among_the_hybrids_in_decades": 0.5, "in_HSE06": {"coupling_eV_per_u½Å": 0.014, "coupling_taken_at": "Sn_Ga–v_N(+1)", "Sommerfeld_factor_at_300_K": 15.0, "coefficient_at_300_K_cm³_per_s": 1e-06, "cross_section_cm²": {"150 K": 8.9e-14, "450 K": 2.3e-14}, "its_activation_energy_near_300_K_eV": -0.03}}, "hole_capture": {"reaction": "Sn_Ga–v_N(+1) + h⁺ → Sn_Ga–v_N(+2)", "centre": "repulsive", "energy_released_eV": {"HSE06": 2.51, "DD-r²SCAN": 2.72, "HISS": 3.0, "r²SCAN": 1.85}, "Marcus's_barrier_eV": {"HSE06": 1.14, "DD-r²SCAN": 1.39, "HISS": 1.68, "r²SCAN": 0.57}, "emitted_light_eV": {"HSE06": 1.75, "DD-r²SCAN": 1.94, "HISS": 2.24, "r²SCAN": 1.16}, "its_width_at_0_K_eV": {"HSE06": 0.39, "DD-r²SCAN": 0.39, "HISS": 0.41, "r²SCAN": 0.38}, "absorbed_light_that_frees_the_carrier_eV": {"DD-r²SCAN": 3.38, "HISS": 3.75}, "doubts_on_the_cross_section": "In HSE06 the capture releases over three times its relaxation energy, where one vibration gives far too little, and other routes usually take over.", "direct_multiphonon_cross_section_at_300_K_cm²": {"HSE06": "under 1e-24", "DD-r²SCAN": "under 1e-24", "HISS": "under 1e-24", "r²SCAN": 5.9e-23}, "in_HSE06": {"coupling_eV_per_u½Å": 0.017, "coupling_taken_at": "Sn_Ga–v_N(+1)", "Sommerfeld_factor_at_300_K": 0.0056}}, "agreement_between_methods": {"the_level_lies": {"in the gap's upper half": "HSE06, DD-r²SCAN, HISS and r²SCAN"}, "the_lower_barrier_on_the_curves_is": {"the electron's": "HSE06, DD-r²SCAN, HISS and r²SCAN"}, "the_electron's_capture_is": {"inverted": "HSE06, DD-r²SCAN and HISS", "not inverted": "r²SCAN"}, "the_hole's_capture_is": {"inverted": "HSE06, DD-r²SCAN, HISS and r²SCAN"}, "range_of_λ_among_the_hybrids_as_percent_of_its_mean": 6}, "atoms_in_HSE06": {"orbital_that_takes_the_carrier": "By Löwdin's projections at x = 0.5 and one k-point, which can make like atoms differ, it has 18% on Ga2 (mostly p), 14% on Sn1 (mostly p), 12% on Ga1 (mostly p) and 9% on Ga3 (mostly p), and 7% on the half of the atoms that is furthest from the defect.", "bonds_and_near_distances_that_change_most_Å_from_+2_to_+1": ["Ga2–Ga3 3.599 → 3.232", "Ga1–Sn1 3.122 → 2.897", "Ga3–Ga1 3.597 → 3.433", "Ga2–N8 1.902 → 1.966", "N5–Ga1 1.891 → 1.941", "N2–Sn1 2.086 → 2.132", "N6–Ga3 1.882 → 1.925", "Ga4–N7 1.999 → 1.957", "N4–Ga3 1.889 → 1.931"], "shortest_distances_between_a_vacancy's_neighbours_Å": ["Ga–Sn 3.12 → 2.90 (3.18 in the perfect crystal)", "Ga–Sn 3.12 → 3.05 (3.18 in the perfect crystal)", "Ga–Sn 3.20 → 3.08 (3.18 in the perfect crystal)", "Ga–Ga 3.60 → 3.23 (3.18 in the perfect crystal)", "Ga–Ga 3.53 → 3.40 (3.18 in the perfect crystal)", "Ga–Ga 3.60 → 3.43 (3.18 in the perfect crystal)"], "columns": "atom | place at x = 0, in Å from the defect's middle | move to x = 1, in Å | moments at x = 0 and 1, in μB | Bader charges likewise", "nearest_atoms": ["Sn1 | -0.68 -0.39 0.27 | 0.09 -0.07 0.04 | 0.00 0.15 | 1.24 1.24", "N1 | -0.89 -2.39 -0.30 | -0.01 -0.05 -0.01 | 0.00 0.04 | -1.66 -1.66", "N2 | -2.51 0.42 -0.30 | 0.06 -0.02 0.02 | 0.00 0.00 | -1.66 -1.65", "N3 | -0.89 -0.51 2.35 | -0.01 0.00 0.04 | 0.00 0.03 | -1.66 -1.66", "Ga1 | 2.43 -0.63 0.45 | -0.13 -0.02 0.01 | 0.00 0.11 | 1.51 1.41", "Ga2 | 0.67 2.42 0.45 | -0.01 -0.10 -0.14 | 0.00 0.15 | 1.51 1.31", "Ga3 | 0.67 0.39 -2.52 | -0.01 0.09 0.18 | 0.00 0.12 | 1.55 1.38", "N4 | -0.94 -0.54 -2.86 | 0.03 0.02 0.02 | 0.00 0.01 | -1.68 -1.68", "N5 | 3.84 0.40 -0.27 | -0.06 -0.02 0.02 | 0.00 0.00 | -1.67 -1.67", "N6 | 2.28 -0.54 -2.86 | -0.04 0.03 0.02 | 0.00 0.01 | -1.67 -1.67", "N7 | 0.67 2.24 -2.86 | 0.00 0.06 -0.05 | 0.00 0.05 | -1.67 -1.67", "N8 | 0.68 2.23 2.34 | 0.00 -0.02 -0.07 | 0.00 0.00 | -1.67 -1.66", "Ga4 | 0.68 2.26 -4.86 | -0.01 0.01 -0.01 | 0.00 0.01 | 1.69 1.69"]}, "curves_in_HSE06": {"columns": "x | Q in u½Å | the cell's energy in eV above its own minimum, of Sn_Ga–v_N(+2) | of Sn_Ga–v_N(+1). Brackets mark a point that the curve leaves out, as one charge's electrons are changing their state there or before it, and a dash one that wasn't obtained.", "points": ["-2.16 | -6.73 | 2.595 | –", "-1.57 | -4.89 | 1.393 | –", "-1.02 | -3.16 | 0.593 | (1.412)", "-0.48 | -1.50 | 0.136 | (0.856)", "0.00 | 0.00 | 0.000 | (0.484)", "0.25 | 0.78 | 0.037 | 0.305", "0.50 | 1.56 | 0.151 | 0.145", "0.75 | 2.34 | 0.342 | 0.038", "1.00 | 3.12 | 0.614 | 0.000", "1.48 | 4.62 | 1.369 | 0.155", "1.94 | 6.06 | 2.384 | 0.615", "2.40 | 7.49 | 3.691 | 1.415", "2.87 | 8.95 | 5.326 | 2.620"]}, "host_crystal": {"primitive_cell_Å": ["3.1839 0.0000 0.0000", "-1.5920 2.7574 0.0000", "0.0000 0.0000 5.1846"], "supercell_matrix": [[3, -1, 1], [-2, -3, 2], [1, -2, -2]], "nearest_image_Å": 12.6, "means_over_directions_in_r²SCAN": {"optical_permittivity": 5.43, "static_permittivity": 9.95, "mean_longitudinal_optical_phonon_meV": 91}, "masses_of_one_band_and_valley_in_HSE06": {"electron": {"density_of_states": 0.2, "harmonic_mean": 0.2}, "hole": {"density_of_states": 1.4, "harmonic_mean": 0.51}}}, "run_times": ["HSE06 relaxation and search for lower electronic states in our DFT code, 3 runs (155 atoms): 20 to 26 s each on one H200.", "HSE06 in our DFT code: both charges' relaxations, the points of both curves, and the searches for lower electronic states (155 atoms): 201 s on one H200.", "HSE06 relaxation of the perfect supercell, and band edges in the primitive cell, in our DFT code (156 atoms): 19 s on one H200.", "HSE06 electron–phonon couplings with the band edges in our DFT code (155 atoms): 109 s on one H200.", "DD-r²SCAN in our DFT code: both charges' relaxations, the points of both curves, and the searches for lower electronic states (155 atoms): 192 s on one H200.", "DD-r²SCAN relaxation of the perfect supercell, and band edges in the primitive cell, in our DFT code (156 atoms): 17 s on one H200.", "HISS in our DFT code: both charges' relaxations, the points of both curves, and the searches for lower electronic states (155 atoms): 201 s on one H200.", "HISS relaxation of the perfect supercell, and band edges in the primitive cell, in our DFT code (156 atoms): 28 s on one H200.", "r²SCAN in our DFT code: both charges' relaxations, the points of both curves, and the searches for lower electronic states (155 atoms): 1,023 s on 32 vCPUs (Intel Xeon).", "r²SCAN relaxation of the perfect supercell, and band edges in the primitive cell, in our DFT code (156 atoms): 12 s on one H200."]}